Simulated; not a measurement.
{"formula": "Ba3Nb2O2(PO4)4", "space_group": "P-1", "property": "band gap under pressure", "method": {"name": "r²SCAN, from cells of slightly less and more volume with the shape and atoms relaxed, at 0 K", "program": "dft", "known_error": "In our tests of r²SCAN on nine mostly stiff crystals without moments, the gap's dE/d ln V was on average 1.0 eV from the measured one and its dE/dP 7 meV per GPa, though a soft crystal's error per GPa can be many times that."}, "notes": ["The remaining notes are on the crystal's structure and ground state.", "In a wide-gap oxide of Ti, V, Nb, Ta, Mo or W, the gap in r²SCAN is typically 0 to 15% below the measured edge of absorption, by our tests."], "values": {"gap_slope_with_pressure_meV_per_GPa": 35.5, "gap_slope_with_log_volume_eV": -1.81, "least_direct_gap_slope_with_log_volume_eV": -1.64, "hydrostatic_bulk_modulus_GPa": 51.1}, "structure": {"cell": {"a": 4.943, "b": 8.986, "c": 9.564, "alpha": 87.42, "beta": 79.97, "gamma": 78.92}, "sites": [["Ba", "1a", 0, 0, 0], ["Ba", "2i", 0.5056, 0.7706, 0.4067], ["Nb", "2i", 0.2339, 0.6162, 0.7714], ["P", "2i", 0.2034, 0.6306, 0.1396], ["P", "2i", 0.3188, 0.1232, 0.2793], ["O", "2i", 0.034, 0.7525, 0.2406], ["O", "2i", 0.0462, 0.1871, 0.2169], ["O", "2i", 0.0652, 0.4902, 0.1396], ["O", "2i", 0.249, 0.0676, 0.4304], ["O", "2i", 0.232, 0.5691, 0.5956], ["O", "2i", 0.2558, 0.6919, 0.9878], ["O", "2i", 0.4677, 0.2608, 0.2865], ["O", "2i", 0.4881, 0.5718, 0.1913], ["O", "2i", 0.4935, 0.0011, 0.1797]], "relaxed_in": "r²SCAN", "starting_structure": "a measured one from the Crystallography Open Database"}, "ground_state": {"method": "r²SCAN", "program": "dft", "energy_above_hull_meV_per_atom": 0, "band_gap_eV": 3.71, "magnetic_order": "none"}, "notes_on_the_results": {"notes": ["With 2% less and more volume (steps of 0.02 in ln V), and the shape and atoms relaxed, the pressure changes by +1.05 and −0.99 GPa, which is a bulk modulus of 51.1 GPa. Each 1% of volume changes a by 0.42%, b by 0.35% and c by 0.24%, and the angles too.", "The r²SCAN gap changes by +35 meV when squeezed and by −37 meV when stretched, so dE/d ln V is −1.81 eV and dE/dP is 35.5 meV per GPa.", "The least direct gap changes by +35 meV when squeezed and by −31 meV when stretched, so its dE/d ln V is −1.64 eV and its dE/dP is 32.2 meV per GPa."]}, "run_times": {"this_property": ["r²SCAN relaxation in a fixed cell, 11 runs (27 atoms, 96 k-points): from 37 s (4 steps) to 76 s (9 steps) on 16 vCPUs (AMD EPYC), summing to 9.6 min.", "r²SCAN single point with band energies, 3 runs (27 atoms, bands at 77 k-points): from 17 s (32 k-points) to 19 s (24 k-points) on 16 vCPUs (AMD EPYC), summing to 55 s.", "Together these used 2.8 vCPU-hours."]}}